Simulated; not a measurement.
{"formula": "La3AsSe6", "space_group": "Cmc2_1", "property": "orbital make-up of the electronic states", "method": {"name": "r²SCAN+rVV10, with Löwdin's projections of the states", "program": "our DFT code", "known_error": "In our tests on 61 crystals, our DFT code and VASP agreed within 0.05 eV on a centre and 1 point on a share nine times in ten, but another choice of orbitals often changes a share by 10 to 60% of itself, and typically moves a centre by 0.1 eV, or by 0.3 for an early metal's d and 0.7 for a metal's p."}, "notes": ["Our DFT code projects the states on free atoms' orbitals, made orthogonal by Löwdin's method, and our own script averages over energy, so counts and shares are approximate.", "A shell's centre is the mean energy of the middle 80% of its filled states, over all its element's atoms, and its marks are the means around their 10% and 90% points. Its count includes its share of the bonds, so a formally empty shell has one too.", "Energies are from the valence-band top, and states are counted down to −12 eV, or −17 for La 5d, As 4s, As 4p and Se 4p. A shell may have gaps between its marks, so its centre is a mean and needn't be a level. Weight in a distant band can pull a mark far out, and the centre too.", "The shares of the highest filled and the lowest empty state are means over any states that are degenerate with them. Those within 0.3 eV can differ, since a flatter band nearby can outweigh that state.", "The rest of the states lies in shells that aren't named, such as most elements' outer s, or in no orbital, as between the atoms. Most metals' empty p shells aren't projected on, so their neighbours' counts and shares take in part of that weight.", "The d shell of La is wide enough to take in part of the neighbours' states, so its weight in the filled states can be too high.", "The f shell of La is empty in the free atom, so its count is mixed in from other states, and its weight in the filled states depends much on the projection.", "r²SCAN puts the empty f levels of La too low, so their share of the lowest empty states can be too high.", "These states are calculated without spin–orbit coupling, which would split Se 4p.", "The remaining notes are on the crystal's structure and ground state.", "The gap in r²SCAN+rVV10 is typically 20 to 30% too narrow, by our tests."], "values": {"filled_shells": {"La 5d": {"electrons_per_atom": 1.8, "centre_eV": null, "lower_mark_eV": null, "upper_mark_eV": -0.9}, "La 4f": {"electrons_per_atom": 0.2, "centre_eV": -1.23, "lower_mark_eV": -3.4, "upper_mark_eV": -0.4}, "As 4s": {"electrons_per_atom": 1.9, "centre_eV": -10.49, "lower_mark_eV": -14.1, "upper_mark_eV": -2.7}, "As 4p": {"electrons_per_atom": 2.7, "centre_eV": null, "lower_mark_eV": null, "upper_mark_eV": -1.8}, "Se 4p": {"electrons_per_atom": 4.6, "centre_eV": -2.01, "lower_mark_eV": -4.2, "upper_mark_eV": -0.6}}, "shares_within_0.3_eV_of_the_valence_band_top_percent": {"Se 4p": 75, "La 5d": 7, "As 4s": 7, "As 4p": 4, "La 4f": 4, "the rest": 3}, "shares_within_0.3_eV_of_the_conduction_band_bottom_percent": {"As 4p": 31, "La 5d": 29, "Se 4p": 22, "La 4f": 8, "As 4s": 2, "the rest": 10}, "shares_of_the_highest_filled_state_percent": {"Se 4p": 77, "As 4s": 7, "As 4p": 5, "La 5d": 4, "La 4f": 4, "the rest": 3}, "shares_of_the_lowest_empty_state_percent": {"La 5d": 38, "As 4p": 27, "Se 4p": 20, "La 4f": 5, "As 4s": 2, "the rest": 9}}, "structure": {"cell": {"a": 11.46, "b": 14.2, "c": 7.429}, "sites": [["La", "4a", 0, 0.1032, 0], ["La", "8b", 0.1857, 0.3997, 0.0749], ["As", "4a", 0, 0.3184, 0.6404], ["Se", "4a", 0, 0.2779, 0.2288], ["Se", "4a", 0, 0.4749, 0.8048], ["Se", "8b", 0.1617, 0.0242, 0.2876], ["Se", "8b", 0.1635, 0.2428, 0.7862]], "relaxed_in": "r²SCAN+rVV10", "starting_structure": "a calculated one from the Alexandria database"}, "ground_state": {"method": "r²SCAN+rVV10", "program": "our DFT code", "energy_above_hull_meV_per_atom": 101, "magnetic_order": "none"}, "notes_on_the_results": {"notes": ["Part of La 5d lies far down, among the s bands, which pull its lower mark down to −11.1 eV, and can pull its centre too, which comes out at −3.01 eV, so neither is given as a value.", "Part of As 4p lies far down, among the s bands, which pull its lower mark down to −10.3 eV, and can pull its centre too, which comes out at −4.26 eV, so neither is given as a value."]}, "run_times": {"this_property": ["Our DFT code, r²SCAN+rVV10 single point with density of states (20 atoms, 36 k-points, 392-point k-mesh for the density of states): 2.4 min on 16 vCPUs (AMD EPYC)."]}}